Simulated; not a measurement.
{"formula": "BiF5", "space_group": "I4/m", "property": "Seebeck coefficient against doping and temperature", "of": {"carriers": "holes"}, "method": {"name": "Boltzmann equation at a constant relaxation time, on r²SCAN's bands with spin–orbit coupling and without rVV10", "program": "The DFT code and BoltzTraP2 26.3.1"}, "notes": ["BoltzTraP2 interpolated the bands from 98 k-points that symmetry leaves distinct, and misses further points near the edges by about 1 meV.", "Each mass is that of one parabolic band with as many holes and the same conductivity or Seebeck coefficient.", "The values without an axis are for grains of all orientations side by side.", "While one sign of carrier conducts, the coefficient depends on how the relaxation time changes with energy, and not on its length. The second set of values has scattering in proportion to the density of states, which in doped crystals missed measurements by more, nearly always falling short, and sometimes had the wrong sign.", "Doping only moves the Fermi level in the static crystal's bands, which is crude at 10²¹ per cm³. Phonon drag and polarons are left out, and whether the crystal can be so doped or so heated isn't calculated.", "The remaining notes are on the crystal's structure and ground state.", "The gap of a halide in r²SCAN+rVV10 is typically 25 to 35% too narrow, by our tests."], "caution": "Some of these results are doubtful; see the notes after them.", "values": {"net_doping_per_cm3": [1e+18, 1e+19, 1e+20, 1e+21], "seebeck_coefficient_microvolt_per_K": {"300 K": [842, 644, 446, 250], "600 K": [900, 702, 504, 306], "900 K": [935, 737, 538, 340]}, "seebeck_coefficient_with_scattering_by_density_of_states_microvolt_per_K": {"300 K": [808, 609, 412, 220], "600 K": [888, 689, 491, 294], "900 K": [922, 723, 525, 327]}, "seebeck_coefficient_by_axis_microvolt_per_K": {"a": {"300 K": [847, 649, 451, 254], "600 K": [899, 701, 502, 304], "900 K": [926, 728, 529, 330]}, "c": {"300 K": [821, 623, 424, 227], "600 K": [907, 709, 511, 315], "900 K": [974, 776, 578, 382]}}, "conductivity_over_relaxation_time_1e18_per_ohm_m_s": {"300 K": [0.0025, 0.025, 0.25, 2.4], "600 K": [0.0018, 0.018, 0.18, 1.8], "900 K": [0.0014, 0.014, 0.14, 1.4]}, "conductivity_over_relaxation_time_by_axis_1e18_per_ohm_m_s": {"a": {"300 K": [0.0031, 0.031, 0.31, 3.0], "600 K": [0.0023, 0.023, 0.23, 2.2], "900 K": [0.0018, 0.018, 0.18, 1.7]}, "c": {"300 K": [0.0014, 0.014, 0.14, 1.3], "600 K": [0.0009, 0.009, 0.09, 0.87], "900 K": [0.0008, 0.008, 0.08, 0.79]}}, "fermi_level_below_the_valence_band_top_eV": {"300 K": [-0.2, -0.14, -0.08, -0.02], "600 K": [-0.45, -0.33, -0.21, -0.09], "900 K": [-0.71, -0.53, -0.36, -0.17]}, "conductivity_mass_in_electron_masses": {"300 K": [11, 11, 11, 12], "600 K": [15, 15, 16, 16], "900 K": [20, 20, 20, 20]}, "seebeck_mass_in_electron_masses": {"300 K": [15, 15, 15, 15], "600 K": [12, 12, 12, 11], "900 K": [10, 10, 10, 10]}, "highest_power_factor_over_relaxation_time_1e10_W_per_m_K2_s": {"300 K": 15, "600 K": 17, "900 K": 16}, "doping_at_that_power_factor_per_cm3": {"300 K": 1e+21, "600 K": 1e+21, "900 K": 1e+21}, "seebeck_coefficient_at_that_power_factor_microvolt_per_K": {"300 K": 250, "600 K": 306, "900 K": 340}, "gap_of_these_bands_eV": 2.79}, "structure": {"cell": {"a": 6.29, "c": 4.26}, "sites": [["Bi", "2a", 0, 0, 0], ["F", "2b", 0, 0, 0.5], ["F", "8h", 0.1019, 0.2955, 0]], "relaxed_in": "r²SCAN+rVV10", "starting_structure": "a measured one from the Crystallography Open Database"}, "ground_state": {"method": "r²SCAN+rVV10", "program": "dft", "energy_above_hull_meV_per_atom": 0, "magnetic_order": "none"}, "notes_on_the_results": {"notes": ["The holes are so heavy that they may hop rather than move in bands, which the calculation assumes.", "The bands have a gap of 2.79 eV, against a gap of 2.75 eV without spin–orbit coupling.", "Within 0.3 eV of their top, the valence bands have maxima at the zone-boundary point k = (0.5, 0.5, 0) (2 valleys), at a point near k = (0.44, 0.55, 0.31) (4 valleys, 0.15 eV lower), at a point near k = (0.06, 0.27, 0.56) (8 valleys, 0.25 eV lower) and at a point near k = (0, 0, 0.57) (2 valleys, 0.29 eV lower). Here k is in the reciprocal axes of the conventional cell. Valleys with a barrier of under 15 meV between them count as one.", "The highest power factor is sought among the dopings of 10¹⁷ to 10²¹ per cm³ that give the coefficient the carriers' own sign, and leave the Fermi level within 0.5 eV of the gap. At 300, 600 and 900 K it is still rising at one of those limits.", "The remaining notes are on the crystal's structure and ground state.", "Its volume ends 8% smaller than in the measured structure from which it began. The calculation leaves out thermal and zero-point expansion.", "Learned potentials relaxed some other structures of this formula and put them higher, and DFT didn't calculate them, so one may still be lower."], "on_the_method": {"known_error": "In our only tests with gaps over 1 eV in r²SCAN, on three oxides and TiCoSb, whose gaps reach 2.2 eV, it fell short of all 14 measured coefficients, typically by a third."}}, "run_times": {"this_property": ["r²SCAN single point, 2 runs (6 atoms): 6 s (108 k-points) and 7 s (500 k-points) on 4 vCPUs (AMD EPYC).", "r²SCAN single point with band energies, 2 runs (6 atoms, 108 k-points): 6 s (bands at 16 k-points) and 7 s (bands at 108 k-points) on 4 vCPUs (AMD EPYC).", "r²SCAN+SOC single point with band energies, 2 runs (6 atoms, 108 k-points): 8 s (bands at 63 k-points) and 11 s (bands at 75 k-points) on 16 vCPUs (AMD EPYC).", "BoltzTraP2, band interpolation and Boltzmann transport (6 atoms, 9 bands, 98 irreducible k-points): 7 s on 4 vCPUs (Intel Xeon).", "BoltzTraP2, band interpolation and search for valleys (6 atoms, 9 bands, 98 irreducible k-points): 3 s on 4 vCPUs (Intel Xeon).", "Together these used 7.5 vCPU-minutes."]}}